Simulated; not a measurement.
{"formula": "Ni3S4", "space_group": "Fd-3m", "property": "relaxed structure and ground state", "method": {"name": "LDA", "program": "dft", "in_general": "The crystal is relaxed with density functional theory in a plane-wave PAW code, using LDA, the local density approximation, with spin. DFT starts from a learned potential's guess (PET-MAD or PET-OMat) where that lies near the starting structure, and from the starting structure too where the guess goes far. A few collinear magnetic orders are tried wherever a moment survives, and the relaxation keeps the starting symmetry unless such an order lowers it. All this is at 0 K, for perfectly ordered crystals, without zero-point energy, spin–orbit coupling, a Hubbard U or long-range dispersion forces.", "caveats": ["Its PAW files were made for PBE, and in tests two programs' LDA formation energies typically differed by 0.01 eV per atom, and by 0.02 in oxides."]}, "values": {"volume_Å3_per_atom": 14.0, "density_g_per_cm3": 5.16, "formation_energy_eV_per_atom": -0.536, "band_gap_eV": 0.0, "magnetic_order": "none"}, "structure": {"origin_choice": 2, "cell": {"a": 9.221}, "sites": [["Ni", "8a", 0.125, 0.125, 0.125], ["Ni", "16d", 0.5, 0.5, 0.5], ["S", "32e", 0.2584, 0.2584, 0.2584]], "relaxed_in": "LDA", "starting_structure": "a measured one from the Crystallography Open Database", "before_relaxation": {"space_group": "Fd-3m", "origin_choice": 2, "cell": {"a": 9.457}, "sites": [["Ni", "8a", 0.125, 0.125, 0.125], ["Ni", "16d", 0.5, 0.5, 0.5], ["S", "32e", 0.26, 0.26, 0.26]]}}, "measured": ["Measured at an unlisted temperature: a = 9.457 Å (Arkiv for Mineralogi och Geologi 24, 1, 1947; COD 9009863). Cells that old were often given in kX units, and so may be 0.2% too short. The relaxed volume is 7.3% smaller. In the measured cell, the relaxed fractional coordinates put every atom within 0.03 Å of its measured place."], "notes_on_the_results": {"notes": ["Relaxed Ni₃S₄: space group Fd-3m, 14 atoms in the primitive cell, 14.00 Å³ per atom, 5.16 g/cm³", "Neighbours: Ni1 has 4 S at 2.13 Å [NiS₄ tetrahedron]. Ni2 has 6 S at 2.23 Å [NiS₆ octahedron, angles 86 to 94°]. S has 4 Ni (1 at 2.13 and 3 at 2.23 Å). The shortest Ni–Ni distance is 3.26 Å.", "Formation energy: −0.536 eV per atom, from ferromagnetic fcc Ni (space group Fm-3m) and orthorhombic S₈ (space group Fddd).", "Magnetism: no moments. No lower state came from starting with parallel or opposed spins.", "Band gap (LDA): none, so it is a metal. The density of states at the Fermi level, averaged over about 0.1 eV, is 0.63 per eV per atom."]}, "run_times": {"this_calculation": ["LDA single point, 13 runs: from 5 s (14 atoms, 4×4×4 k-mesh, spin-polarised) to 46 s (28 atoms, 108 k-points, spin-polarised, light settings) on 4 vCPUs (AMD EPYC), summing to 3.0 min.", "LDA single point (28 atoms, 108 k-points, spin-polarised, light settings): 25 s on 16 vCPUs (AMD EPYC).", "LDA relaxation (14 atoms, 6×6×6 k-mesh, 4 steps): 5 s on 4 vCPUs (AMD EPYC).", "LDA single point with band energies (14 atoms, 6×6×6 k-mesh, bands at 51 k-points): 13 s on 4 vCPUs (AMD EPYC).", "Together these used 20 vCPU-minutes."]}}